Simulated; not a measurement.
{"formula": "CaLa3Fe", "space_group": "Pm-3m", "property": "relaxed structure and formation energy", "method": {"name": "r²SCAN", "program": "dft", "known_error": "On magnetic metals in our tests, it missed measured formation enthalpies by 0.08 eV per atom and volumes by 2% on average. Its competing phases and elements may have used any of our builds. Put on one zero, their energies agreed within 0.13 meV per atom in nine of ten, but about one magnetic run in fifty ended in another state."}, "notes": ["A learned potential took the relaxation's first steps, and DFT finished it. No distortion of lower symmetry was looked for, except any that an order of spins or orbitals brings, so the crystal may be unstable against one.", "The hull is built from a list of measured and predicted phases of these elements, in the same method. Most of those were relaxed by a learned potential and then loosely by DFT, which in a few left the potential's cell as it was.", "In our tests the cohesive energies of 22 transition metals missed by 0.4 eV per atom on average, and a compound carries its elements' errors in proportion.", "The states at the Fermi level are averaged over about 0.1 eV.", "Our list of phases has no other structure of this formula, so none was compared.", "r²SCAN puts the magnetic metals Cr, Fe and Co too low in energy beside many of their compounds, so one that has been made can seem unstable, most of all where that element is among its competing phases. In our tests, the formation energies of CoSb, Co₂P, Zr₂Co, HfCo₂, FeGe, FeSi and Cr₃Si lay about 0.1 to 0.2 eV per atom above measured ones, but those of Pt's alloys with Cr or Fe (CrPt₃, FePt, FePt₃ and Fe₃Pt) lay about as far below.", "r²SCAN can give a metal moments that are too large, or that the real one lacks, and can choose the wrong order."], "values": {"formation_energy_eV_per_atom": 0.162, "energy_above_hull_meV_per_atom": 162, "cohesive_energy_eV_per_atom": 3.55, "band_gap_eV": 0.0, "states_at_fermi_level_per_eV_per_atom": 0.95, "unenhanced_sommerfeld_coefficient_mJ_per_K2_per_mol_of_atoms": 2.24, "density_g_per_cm3": 4.9, "volume_Å3_per_atom": 34.74, "magnetic_order": "antiferromagnetic", "kind_of_order_is_decided_in_this_method": true, "net_moment_μB_per_formula_unit": 0.0, "dimensions_of_bonding": 3, "is_polar": false, "nearest_neighbours_Å": {"La–Fe": 2.79, "Ca–La": 3.95}, "neighbours": {"Ca": "12 La at 3.95 Å [cuboctahedron]", "La": "2 Fe at 2.79 Å (180° apart), 4 Ca at 3.95 Å and 8 La at 3.95 Å", "Fe": "6 La at 2.79 Å [octahedron]"}, "lowest_mixture_of_other_formulas": [{"formula": "La", "share_of_atoms": 0.6}, {"formula": "Ca", "share_of_atoms": 0.2}, {"formula": "Fe", "share_of_atoms": 0.2}], "energy_above_that_mixture_meV_per_atom": 162}, "structure": {"cell": {"a": 5.58}, "sites": [["Ca", "1a", 0, 0, 0], ["La", "3c", 0, 0.5, 0.5], ["Fe", "1b", 0.5, 0.5, 0.5]], "relaxed_in": "r²SCAN", "before_relaxation": {"source": "a calculated one from the Alexandria database", "space_group": "Pm-3m", "cell": {"a": 5.512}, "sites": [["Ca", "1a", 0, 0, 0], ["La", "3c", 0, 0.5, 0.5], ["Fe", "1b", 0.5, 0.5, 0.5]]}}, "notes_on_the_results": {"notes": ["The formation energy is relative to fcc Ca, double hcp La and ferromagnetic bcc Fe."]}, "run_times": {"relaxation_and_ground_state": ["The learned potential PET-OMat, first guess at the structure, which DFT may not use (5 atoms): 8 s on 4 vCPUs (AMD EPYC).", "r²SCAN single point, 19 runs: from 9 s (5 atoms, 256 k-points, light settings) to 66 s (10 atoms, 128 k-points, spin-polarised, light settings) on 4 vCPUs (AMD EPYC), summing to 7.2 min.", "r²SCAN relaxation, 4 runs (5 atoms, 256 k-points, spin-polarised): from 19 s (4 steps) to 27 s (5 steps) on 4 vCPUs (AMD EPYC), summing to 98 s.", "r²SCAN relaxation, 2 runs (10 atoms, 5×5×5 k-mesh, spin-polarised): 11 s (5 steps) and 12 s (6 steps) on 16 vCPUs (AMD EPYC).", "r²SCAN single point with band energies (10 atoms, 7×7×7 k-mesh, bands at 47 k-points, spin-polarised): 20 s on 16 vCPUs (AMD EPYC).", "Together these used 47 vCPU-minutes."]}}